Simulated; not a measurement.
{"formula": "CaMoN3", "space_group": "C2/m", "property": "Seebeck coefficient against doping and temperature", "of": {"carriers": "electrons"}, "method": {"name": "Boltzmann equation at a constant relaxation time, on HSE06's bands with spin–orbit coupling, as our own script fitted them to its levels and r²SCAN's", "program": "The DFT code and BoltzTraP2 26.3.1", "known_error": "In our only tests with gaps over 1 eV in r²SCAN, on three oxides and TiCoSb, whose gaps reach 2.2 eV, it fell short of all 14 measured coefficients, typically by a third."}, "notes": ["BoltzTraP2 interpolated the bands from 378 k-points that symmetry leaves distinct, and misses further points near the edges by about 1 meV.", "Each mass is that of one parabolic band with as many electrons and the same conductivity or Seebeck coefficient.", "The values without an axis are for grains of all orientations side by side. In so low a symmetry the axes are the conductivity's principal ones, which are found anew at each doping and temperature.", "While one sign of carrier conducts, the coefficient depends on how the relaxation time changes with energy, and not on its length. The second set of values has scattering in proportion to the density of states, which in doped crystals missed measurements by more, nearly always falling short, and sometimes had the wrong sign.", "Doping only moves the Fermi level in the static crystal's bands, which is crude at 10²¹ per cm³. Phonon drag and polarons are left out, and whether the crystal can be so doped or so heated isn't calculated.", "The remaining notes are on the crystal's structure and ground state.", "The gap in r²SCAN is typically 20 to 30% too narrow, by our tests."], "caution": "Some of these results are doubtful; see the notes after them.", "structure": {"cell": {"a": 12.263, "b": 3.693, "c": 6.378, "beta": 104.81}, "sites": [["Ca", "4i", 0.1234, 0, 0.3312], ["Mo", "4i", 0.3492, 0, 0.1418], ["N", "4i", 0.1783, 0, 0.9859], ["N", "4i", 0.3437, 0, 0.415], ["N", "4i", 0.4973, 0, 0.8916]], "relaxed_in": "r²SCAN", "starting_structure": "a calculated one from the Materials Project"}, "values": {"net_doping_per_cm3": [1e+18, 1e+19, 1e+20, 1e+21], "seebeck_coefficient_microvolt_per_K": {"300 K": [-712, -514, -319, -145], "600 K": [-796, -597, -399, -205], "900 K": [-821, -626, -427, -228]}, "seebeck_coefficient_with_scattering_by_density_of_states_microvolt_per_K": {"300 K": [-627, -429, -239, -93], "600 K": [-759, -561, -365, -190], "900 K": [-822, -627, -429, -241]}, "seebeck_coefficient_by_axis_microvolt_per_K": {"best conducting": {"300 K": [-701, -503, -307, -126], "600 K": [-818, -620, -422, -226], "900 K": [-835, -640, -442, -241]}, "second": {"300 K": [-731, -534, -341, -176], "600 K": [-781, -583, -385, -192], "900 K": [-812, -618, -419, -222]}, "third": {"300 K": [-701, -503, -306, -116], "600 K": [-761, -563, -364, -168], "900 K": [-786, -588, -390, -189]}}, "conductivity_over_relaxation_time_1e18_per_ohm_m_s": {"300 K": [0.012, 0.12, 1.1, 9.8], "600 K": [0.0088, 0.088, 0.88, 8.2], "900 K": [0.0075, 0.075, 0.75, 7.2]}, "conductivity_over_relaxation_time_by_axis_1e18_per_ohm_m_s": {"best conducting": {"300 K": [0.017, 0.17, 1.7, 13], "600 K": [0.012, 0.12, 1.2, 12], "900 K": [0.011, 0.11, 1.1, 11]}, "second": {"300 K": [0.013, 0.13, 1.2, 12], "600 K": [0.012, 0.12, 1.1, 10], "900 K": [0.0093, 0.093, 0.93, 8.7]}, "third": {"300 K": [0.005, 0.05, 0.49, 3.9], "600 K": [0.0032, 0.031, 0.31, 2.7], "900 K": [0.0023, 0.023, 0.22, 2.0]}}, "undoped_seebeck_coefficient_microvolt_per_K": {"900 K": 122}, "undoped_seebeck_coefficient_with_scattering_by_density_of_states_microvolt_per_K": {"900 K": 147}, "undoped_seebeck_coefficient_by_axis_microvolt_per_K": {"best conducting": {"900 K": 170}, "second": {"900 K": 167}, "third": {"900 K": -675}}, "undoped_conductivity_over_relaxation_time_1e18_per_ohm_m_s": {"900 K": 0.00059}, "undoped_conductivity_over_relaxation_time_by_axis_1e18_per_ohm_m_s": {"best conducting": {"900 K": 0.00092}, "second": {"900 K": 0.00076}, "third": {"900 K": 9.8e-05}}, "undoped_carriers_of_each_sign_per_cm3": {"900 K": 3.5e+16}, "fermi_level_above_the_conduction_band_bottom_eV": {"300 K": [-0.15, -0.09, -0.03, 0.05], "600 K": [-0.36, -0.24, -0.12, 0.01], "900 K": [-0.59, -0.41, -0.23, -0.04]}, "conductivity_mass_in_electron_masses": {"300 K": [2.4, 2.4, 2.5, 2.9], "600 K": [3.2, 3.2, 3.2, 3.4], "900 K": [3.7, 3.7, 3.8, 3.9]}, "seebeck_mass_in_electron_masses": {"300 K": [5.4, 5.4, 5.5, 5.8], "600 K": [5.2, 5.2, 5.2, 5.0], "900 K": [4.3, 4.3, 4.3, 4.1]}, "highest_power_factor_over_relaxation_time_1e10_W_per_m_K2_s": {"300 K": 21, "600 K": 35, "900 K": 37}, "doping_at_that_power_factor_per_cm3": {"300 K": 9e+20, "600 K": 1e+21, "900 K": 1e+21}, "seebeck_coefficient_at_that_power_factor_microvolt_per_K": {"300 K": -150, "600 K": -205, "900 K": -228}, "gap_of_these_bands_eV": 1.73}, "ground_state": {"method": "r²SCAN", "program": "dft", "energy_above_hull_meV_per_atom": 115, "magnetic_order": "none"}, "notes_on_the_results": {"notes": ["The bands are r²SCAN's, corrected by a fit to HSE06's own levels at 56 k-points. Near the edges the fit misses a point that is left out of it by about 4 meV, on average.", "The bands have a gap of 1.73 eV, against a gap of 1.17 eV in r²SCAN with spin–orbit coupling.", "Within 0.3 eV of their bottom, the conduction bands have minima at the zone-boundary point k = (0.5, 0.5, 0) (2 valleys). Here k is in the reciprocal axes of the conventional cell. Valleys with a barrier of under 15 meV between them count as one.", "The undoped values hang on the gap, and the coefficient above all on the assumption that electrons and holes have the same relaxation time. At 900 K they hold only for a perfect crystal, since a real one's defects can outnumber so few carriers. At 900 K the coefficient can be tens of μV/K off, since the sums count no state over 18 kT from the Fermi level. At 300 and 600 K the gap is too wide for the sums to give them.", "The highest power factor is sought among the dopings of 10¹⁷ to 10²¹ per cm³ that give the coefficient the carriers' own sign, and leave the Fermi level within 0.5 eV of the gap. At 600 and 900 K it is still rising at one of those limits.", "The remaining notes are on the crystal's structure and ground state.", "Learned potentials relaxed some other structures of this formula and put them higher, and DFT didn't calculate them, so one may still be lower."]}, "run_times": {"this_property": ["r²SCAN+SOC single point with band energies, 7 runs (10 atoms, 72 k-points): from 7 s (bands at 13 k-points) to 31 s (bands at 147 k-points) on 16 vCPUs, summing to 1.8 min.", "Gaussian-process model of a hybrid's correction to the bands, 3 runs: 1 to 2 s each on 4 vCPUs (AMD EPYC), summing to 5 s.", "HSE06+SOC single point with band energies, 2 runs (10 atoms, 36 k-points, light settings): 74 s (bands at 19 k-points) and 95 s (bands at 24 k-points) on 16 vCPUs (Intel Xeon).", "BoltzTraP2, band interpolation and Boltzmann transport (10 atoms, 5 bands, 378 irreducible k-points): 5 s on 4 vCPUs (AMD EPYC).", "BoltzTraP2, band interpolation and search for valleys (10 atoms, 5 bands, 378 irreducible k-points): 4 s on 4 vCPUs (AMD EPYC).", "Together these used 75 vCPU-minutes."]}}